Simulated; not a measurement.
{"series": "Ti(CH3)Cl* → TiCl* + CH3*, on the clean faces of conductors", "what_changes": "the face", "about": "These values are gathered from the members' own records, and the series may have further members that aren't given here. A pair of members is compared in the methods that have both. The methods disagree on it if two put it in opposite orders, each by more than any stated margin, and it's otherwise too close to tell if one is within that margin. Signs are counted likewise. A percentage is null where the mean size is within the margin. Agreement between methods doesn't show that they're right.", "quantities": [{"quantity": "the reaction's energy, in eV", "methods_and_checks": ["Plane-wave PAW DFT. rev-vdW-DF2 made the structures and vibrations, from starts that learned potentials proposed, and r²SCAN+rVV10, optB88-vdW and RPBE are single points on those structures. optB88-vdW is close kin to rev-vdW-DF2, so their agreement shows little, and RPBE has no dispersion, so it binds large fragments too weakly. A star marks what is adsorbed. Each fragment is alone in its cell on a clean face, where a film that grows is crowded and rough. Energies are electronic, with no zero-point energy unless they say so. Against 9 binding energies of H, O and small molecules on Ru, Rh and Ir, derived from measurements, the mean absolute error was 0.33 eV (29% of the mean size) in rev-vdW-DF2, 0.49 (43%) in r²SCAN+rVV10, 0.33 (29%) in optB88-vdW and 0.29 (25%) in RPBE. In rev-vdW-DF2, all of them were too strong. RPBE's error is mostly that of NH₃ and two alkanes, which it binds too weakly or not at all. In rev-vdW-DF2, 7 differences between them of over 0.2 eV (0.61 on average) were 25% off, and 100% had the right sign. So rev-vdW-DF2 missed our pass mark (0.2 eV and 25%, with differences under 50% off and 85% right in sign). Trends between faces are barely tested. No measured case had a halogen, a precursor or a large ligand, or was on Mo or a compound. In all 26 whole reactions that were checked against tabulated enthalpies (of metal halides, carbonyls and RuO₄), all four methods put the way from the gaseous precursor to the film too far uphill, by a mean 1.6 to 1.9 eV a molecule (47% to 57% of the mean size). Their spread doesn't show this error, and how it's shared among the steps is unknown."], "members": [{"member": "Al₃Ti(110)", "rev-vdW-DF2": 0.56, "r²SCAN+rVV10": 0.43, "optB88-vdW": 0.51, "RPBE": 0.2}, {"member": "C49-TiSi₂(021)", "rev-vdW-DF2": -0.77, "r²SCAN+rVV10": -0.81, "optB88-vdW": -0.76, "RPBE": -0.78}, {"member": "C54-TiSi₂(111)", "rev-vdW-DF2": -0.4, "r²SCAN+rVV10": -0.43, "optB88-vdW": -0.34, "RPBE": -0.45}, {"member": "C54-TiSi₂(131)", "rev-vdW-DF2": 0.83, "r²SCAN+rVV10": 0.85, "optB88-vdW": 0.84, "RPBE": 0.83}, {"member": "TiN(100)", "rev-vdW-DF2": 1.48, "r²SCAN+rVV10": 1.34, "optB88-vdW": 1.4, "RPBE": 1.26}, {"member": "Ti₅Si₃(0001)", "note": "Ti(CH3)Cl* has no spin in r²SCAN+rVV10, which would make the slab a stronger magnet. Its energy includes rev-vdW-DF2's change with spin less the clean slab's, of -0.04 eV. Ti(CH3)Cl* had the program's warning on its electronic state: unconfirmed state. TiCl* has no spin in r²SCAN+rVV10, which would make the slab a stronger magnet. Its energy includes rev-vdW-DF2's change with spin less the clean slab's, of -0.07 eV. CH3* has no spin in r²SCAN+rVV10, which would make the slab a stronger magnet. Its energy includes rev-vdW-DF2's change with spin less the clean slab's, of -0.03 eV. CH3* had the program's warning on its electronic state: unconfirmed state.", "rev-vdW-DF2": -0.59, "r²SCAN+rVV10": -0.57, "optB88-vdW": -0.55, "RPBE": -0.45}, {"member": "γ-TiAl(110)", "note": "Ti(CH3)Cl* has a moment, but r²SCAN+rVV10 would make the whole slab a magnet. So that method ran without spin, and its energy includes rev-vdW-DF2's change with spin, of -0.01 eV. Ti(CH3)Cl* has a moment in RPBE that differs from rev-vdW-DF2's by over 2 μB, so that energy may include the slab's own magnetism. TiCl* has a moment, but r²SCAN+rVV10 would make the whole slab a magnet. So that method ran without spin, and its energy includes rev-vdW-DF2's change with spin, of -0.03 eV.", "rev-vdW-DF2": 0.74, "r²SCAN+rVV10": 0.9, "optB88-vdW": 0.68, "RPBE": 0.48}], "agreement": {"margin": 0.05, "all methods but RPBE": {"on_each_member's_sign": {"agree": 7, "disagree": 0}, "on_each_pair's_order": {"agree": 20, "disagree": 0, "too_close_to_tell": 1}}, "all methods": {"on_each_member's_sign": {"agree": 7, "disagree": 0}, "on_each_pair's_order": {"agree": 19, "disagree": 0, "too_close_to_tell": 2}}, "r²SCAN+rVV10 against rev-vdW-DF2": {"on_each_member's_sign": {"agree": 7, "disagree": 0}, "on_each_pair's_order": {"agree": 20, "disagree": 0, "too_close_to_tell": 1}, "mean_difference": -0.02, "mean_absolute_difference_as_percent_of_the_mean_size": 10.1, "mean_absolute_difference_in_changes_between_members_as_percent_of_their_mean_size": 11.7}, "optB88-vdW against rev-vdW-DF2": {"on_each_member's_sign": {"agree": 7, "disagree": 0}, "on_each_pair's_order": {"agree": 21, "disagree": 0}, "mean_difference": -0.01, "mean_absolute_difference_as_percent_of_the_mean_size": 5.8, "mean_absolute_difference_in_changes_between_members_as_percent_of_their_mean_size": 6.3}, "RPBE against rev-vdW-DF2": {"on_each_member's_sign": {"agree": 7, "disagree": 0}, "on_each_pair's_order": {"agree": 20, "disagree": 0, "too_close_to_tell": 1}, "mean_difference": -0.109, "mean_absolute_difference_as_percent_of_the_mean_size": 19.4, "mean_absolute_difference_in_changes_between_members_as_percent_of_their_mean_size": 20.8}}}, {"quantity": "the barrier, as the rise from the reactants to the highest of them, the top and the products, in eV", "methods_and_checks": ["Plane-wave PAW DFT. rev-vdW-DF2 made the structures and vibrations, from starts that learned potentials proposed, and r²SCAN+rVV10, optB88-vdW and RPBE are single points on those structures. optB88-vdW is close kin to rev-vdW-DF2, so their agreement shows little, and RPBE has no dispersion, so it binds large fragments too weakly. A star marks what is adsorbed. Each fragment is alone in its cell on a clean face, where a film that grows is crowded and rough. Energies are electronic, with no zero-point energy unless they say so. Against 15 barriers of small molecules on Ru, Rh, Ir and NiAl, derived from measurements (three are those of functionals that match molecular beams, one of them RPBE), the mean absolute error was 0.41 eV (46% of the mean size) in rev-vdW-DF2, 0.50 (55%) in r²SCAN+rVV10, 0.35 (39%) in optB88-vdW and 0.16 (18%) in RPBE. On average rev-vdW-DF2 put the 7 from the gas 0.56 eV (77%) too low, the 5 splittings on the surface 0.29 eV (31%) too low and the 3 recombinations 0.28 eV (22%) too high. In rev-vdW-DF2, 29 differences between them of over 0.2 eV (0.87 on average) were 58% off, and 86% had the right sign. So rev-vdW-DF2 missed our pass mark (0.2 eV and 25%, with differences under 50% off and 85% right in sign). RPBE met it. Trends between faces are barely tested. No measured case had a halogen, a precursor or a large ligand, or was on Mo or a silicide. In all 26 whole reactions that were checked against tabulated enthalpies (of metal halides, carbonyls and RuO₄), all four methods put the way from the gaseous precursor to the film too far uphill, by a mean 1.6 to 1.9 eV a molecule (47% to 57% of the mean size). Their spread doesn't show this error, and how it's shared among the steps is unknown."], "members": [{"member": "Al₃Ti(110)", "rev-vdW-DF2": 0.89, "r²SCAN+rVV10": 0.8, "optB88-vdW": 0.84, "RPBE": 0.62}, {"member": "C49-TiSi₂(021)", "rev-vdW-DF2": 0.1, "r²SCAN+rVV10": 0.16, "optB88-vdW": 0.07, "RPBE": 0.05}, {"member": "C54-TiSi₂(111)", "rev-vdW-DF2": 0.08, "r²SCAN+rVV10": 0.1, "optB88-vdW": 0.09, "RPBE": 0.0}, {"member": "C54-TiSi₂(131)", "note": "The top moves an atom of the slab by 1.29 Å, so it doesn't simply lie on the face as that was cut.", "rev-vdW-DF2": 1.29, "r²SCAN+rVV10": 1.15, "optB88-vdW": 1.18, "RPBE": 1.34}, {"member": "TiN(100)", "rev-vdW-DF2": 1.66, "r²SCAN+rVV10": 1.65, "optB88-vdW": 1.59, "RPBE": 1.52}, {"member": "Ti₅Si₃(0001)", "note": "Ti(CH3)Cl* has no spin in r²SCAN+rVV10, which would make the slab a stronger magnet. Its energy includes rev-vdW-DF2's change with spin less the clean slab's, of -0.04 eV. Ti(CH3)Cl* had the program's warning on its electronic state: unconfirmed state. TiCl* has no spin in r²SCAN+rVV10, which would make the slab a stronger magnet. Its energy includes rev-vdW-DF2's change with spin less the clean slab's, of -0.07 eV. CH3* has no spin in r²SCAN+rVV10, which would make the slab a stronger magnet. Its energy includes rev-vdW-DF2's change with spin less the clean slab's, of -0.03 eV. CH3* had the program's warning on its electronic state: unconfirmed state. The top has no spin in r²SCAN+rVV10, which would make the slab a stronger magnet. Its energy includes rev-vdW-DF2's change with spin less the clean slab's, of -0.06 eV.", "rev-vdW-DF2": 0.6, "r²SCAN+rVV10": 0.68, "optB88-vdW": 0.59, "RPBE": 0.64}, {"member": "γ-TiAl(110)", "note": "Ti(CH3)Cl* has a moment, but r²SCAN+rVV10 would make the whole slab a magnet. So that method ran without spin, and its energy includes rev-vdW-DF2's change with spin, of -0.01 eV. Ti(CH3)Cl* has a moment in RPBE that differs from rev-vdW-DF2's by over 2 μB, so that energy may include the slab's own magnetism. TiCl* has a moment, but r²SCAN+rVV10 would make the whole slab a magnet. So that method ran without spin, and its energy includes rev-vdW-DF2's change with spin, of -0.03 eV. The top has a moment, but r²SCAN+rVV10 would make the whole slab a magnet. So that method ran without spin, and its energy includes rev-vdW-DF2's change with spin, of -0.03 eV.", "rev-vdW-DF2": 1.08, "r²SCAN+rVV10": 1.2, "optB88-vdW": 1.05, "RPBE": 0.95}], "agreement": {"margin": 0.05, "all methods but RPBE": {"on_each_member's_sign": {"agree": 7, "disagree": 0}, "on_each_pair's_order": {"agree": 19, "disagree": 0, "too_close_to_tell": 2}}, "all methods": {"on_each_member's_sign": {"agree": 5, "disagree": 0, "too_close_to_tell": 2}, "on_each_pair's_order": {"agree": 18, "disagree": 0, "too_close_to_tell": 3}}, "r²SCAN+rVV10 against rev-vdW-DF2": {"on_each_member's_sign": {"agree": 7, "disagree": 0}, "on_each_pair's_order": {"agree": 19, "disagree": 0, "too_close_to_tell": 2}, "mean_difference": 0.00571, "mean_absolute_difference_as_percent_of_the_mean_size": 9.1, "mean_absolute_difference_in_changes_between_members_as_percent_of_their_mean_size": 15.7}, "optB88-vdW against rev-vdW-DF2": {"on_each_member's_sign": {"agree": 7, "disagree": 0}, "on_each_pair's_order": {"agree": 20, "disagree": 0, "too_close_to_tell": 1}, "mean_difference": -0.0414, "mean_absolute_difference_as_percent_of_the_mean_size": 5.4, "mean_absolute_difference_in_changes_between_members_as_percent_of_their_mean_size": 6.6}, "RPBE against rev-vdW-DF2": {"on_each_member's_sign": {"agree": 5, "disagree": 0, "too_close_to_tell": 2}, "on_each_pair's_order": {"agree": 19, "disagree": 0, "too_close_to_tell": 2}, "mean_difference": -0.0829, "mean_absolute_difference_as_percent_of_the_mean_size": 13.3, "mean_absolute_difference_in_changes_between_members_as_percent_of_their_mean_size": 18.4}}}]}